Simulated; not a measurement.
{"formula": "EuYbI4", "space_group": "P2/m", "property": "magnetic ground state among collinear orders", "method": {"name": "r²SCAN+rVV10", "program": "dft", "known_error": "On compounds whose moments are Eu's in our tests, it told rightly whether a magnet has a net moment or is an antiferromagnet in 40 of 65, gave a net moment to 25 of the 51 antiferromagnets, and gave moments to all 6 that have no magnetic order. Its competing phases and elements may have used any of our builds. Put on one zero, their energies agreed within 0.13 meV per atom in nine of ten, but about one magnetic run in fifty ended in another state."}, "notes": ["The moments are spins alone, and a site's is that within a sphere whose radius is about 0.4 of its atom's shortest bond.", "The values with spin–orbit coupling rest on a further run, with no atom moved and the spins started along c. All the others leave it out.", "r²SCAN can make the volume of a compound of divalent Eu 5% too small. r²SCAN binds trivalent Yb too weakly, by about 0.6 eV for each Yb atom beyond its usual error, and divalent YbCl₂ by 0.4, in our tests against measurement.", "r²SCAN puts europium's and ytterbium's filled 4f states too high, so the real gap may be much wider than r²SCAN's.", "The ground state's two gaps alone don't show whether spin–orbit coupling has inverted the bands.", "With spin–orbit coupling a gap in r²SCAN+rVV10 is usually too narrow, unless the bands are inverted, so it needn't be nearer the real one than the gap without."], "caution": "Some of these results are doubtful; see the notes after them.", "values": {"magnetic_order": "ferromagnetic", "kind_of_order_is_decided_in_this_method": false, "net_moment_μB_per_formula_unit": 7.0, "magnetisation_T": 0.33, "site_moments_μB": {"Eu": 6.93}, "with_spin_orbit": {"sizes_of_spin_moments_μB": {"Eu": 6.9}, "net_spin_moment_μB_per_formula_unit": 6.99}, "without_it_on_the_same_k_points": {"sizes_of_spin_moments_μB": {"Eu": 6.93}, "net_spin_moment_μB_per_formula_unit": 7.0}, "list_of_orders": [{"order": "parallel spins", "energy_meV_per_magnetic_atom": 0}, {"order": "spins opposed in none of the Eu–Eu pairs at 4.51 Å, all at 6.99 Å and none at 7.85 Å", "energy_meV_per_magnetic_atom": 0.0}, {"order": "spins opposed in none of the Eu–Eu pairs at 4.51 Å, none at 6.99 Å and all at 7.85 Å", "energy_meV_per_magnetic_atom": 0.2}, {"order": "spins opposed in none of the Eu–Eu pairs at 4.51 Å, all at 6.99 Å and all at 7.85 Å", "energy_meV_per_magnetic_atom": 0.2}, {"order": "spins opposed in all of the Eu–Eu pairs at 4.51 Å, all at 6.99 Å and all at 7.85 Å", "energy_meV_per_magnetic_atom": 3.6}]}, "structure": {"cell": {"a": 6.988, "b": 4.508, "c": 7.852, "beta": 90.2}, "sites": [["Eu", "1a", 0, 0, 0], ["Yb", "1f", 0, 0.5, 0.5], ["I", "2m", 0.2543, 0, 0.3437], ["I", "2n", 0.2618, 0.5, 0.8225]], "relaxed_in": "r²SCAN+rVV10", "starting_structure": "a calculated one from the Open Quantum Materials Database"}, "ground_state": {"method": "r²SCAN+rVV10", "program": "dft", "energy_above_hull_meV_per_atom": 8}, "notes_on_the_results": {"notes": ["By their coarse meshes of k-points, the list's energies can be several meV off.", "The magnetic order is undecided, since the lowest states are too close to rank with confidence. One of them has opposed spins and no net moment, and the values are for another.", "This is the lowest state found from nine collinear starts. The list's distances and energies, per Eu, are from rougher runs with fewer k-points, on the structure relaxed from parallel spins. With the full k-points, and relaxed only where that promised a gain, the best other state lies within 0.1 meV per Eu of it. The gap depends on the order: in r²SCAN+rVV10 and on the same k-points, another state, with opposed spins and no net moment, has a gap that is 0.05 eV wider. In the rougher runs, an opposed order at +3.8 meV per Eu has a gap in r²SCAN+rVV10 that is 0.17 eV wider than parallel spins'. The list leaves out further states, from +3.7 up."]}}